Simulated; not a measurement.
{"material": "amorphous Al₅₅Hf₄₅ oxide", "nominal_atomic_percent": {"Al": 20.18, "Hf": 16.51, "O": 63.3}, "how_its_cells_were_made": "The learned potential PET-MAD-S 1.6 cooled 6 melts of about 99 atoms (starting temperature 3900 to 4500 K) at 86 to 99 K/ps, with its pressure corrected to DFT's, to 45% of their starting temperature, and then to 300 K in a few ps. VASP, in r²SCAN+rVV10 without spin, then relaxed each glass's atoms and volume at 0 K. Springs kept the hot anions from pairing. So fast a quench leaves more disorder than a real glass has, and the composition may really crystallise or unmix.", "cell": "Number 2 of 6. One cell's values scatter about the glass's.", "atoms_in_the_cell": {"Al": 20, "Hf": 17, "O": 64}, "structure": {"method": "A learned potential's quench, last relaxed in r²SCAN+rVV10 by our DFT code.", "cubic_cell_side_angstrom": 10.483, "positions_angstrom": {"Al": [[4.35, 2.16, 7.03], [9.68, 1.06, 9.23], [2.97, 8.48, 8.32], [1.11, 2.81, 1.92], [8.43, 5.88, 9.21], [8.86, 8.48, 7.59], [2.67, 1.19, 5.21], [2.34, 4.8, 3.46], [5.13, 9.02, 10.38], [0.77, 9.59, 6.19], [6.85, 6.4, 1.19], [4.24, 2.39, 1.86], [5.45, 4.61, 3.53], [1.46, 2.38, 7.2], [0.39, 9.12, 9.48], [9.27, 3.26, 7.59], [0.44, 3.95, 9.86], [4.2, 6.86, 2.47], [7.87, 6.34, 4.22], [5.36, 6.51, 8.46]], "Hf": [[6.34, 1.89, 9.57], [8.25, 9.46, 0.49], [0.15, 7.17, 4.71], [9.49, 3.37, 4.55], [0.5, 10.28, 2.47], [8.49, 1.99, 1.96], [1.34, 7.27, 1.2], [6.32, 4.54, 6.64], [3.82, 9.73, 2.88], [8.48, 9.88, 4.62], [9.51, 5.22, 1.91], [2.63, 1.05, 10.2], [6.01, 1.43, 4.54], [3.34, 6.94, 5.61], [3.49, 4.05, 9.38], [0.76, 6.46, 8.23], [5.62, 9.61, 7.11]], "O": [[1.72, 8.27, 5.39], [4.15, 7.91, 3.91], [3.96, 5.28, 4.15], [3.46, 9.81, 9.59], [1.12, 8.88, 7.83], [5.19, 3.46, 8.18], [7.13, 8.4, 7.48], [8.18, 2.09, 8.57], [10.29, 8.91, 0.75], [6.92, 2.39, 0.89], [8.62, 10.16, 2.46], [4.46, 2.65, 0.08], [5.42, 2.91, 3.09], [9.61, 4.74, 8.59], [9.13, 9.77, 9.01], [5.36, 0.9, 8.02], [0.06, 3.06, 6.25], [6.96, 5.7, 8.3], [7.96, 6.55, 2.51], [4.33, 0.76, 5.68], [4.49, 5.66, 9.72], [4.91, 8.14, 8.84], [9.37, 5.45, 4.52], [4.41, 8.3, 1.38], [0.0, 9.49, 4.29], [1.69, 5.84, 4.85], [1.95, 3.3, 0.19], [9.39, 7.37, 9.05], [9.45, 9.77, 6.45], [9.97, 3.29, 0.89], [5.6, 0.05, 3.23], [6.57, 5.31, 4.7], [5.5, 5.71, 2.08], [1.43, 0.72, 6.37], [3.88, 8.77, 6.68], [8.35, 3.82, 2.86], [8.15, 3.75, 6.29], [2.82, 3.18, 2.65], [1.68, 7.74, 9.74], [2.6, 6.81, 7.56], [3.86, 0.7, 1.41], [1.66, 4.63, 8.56], [10.02, 7.09, 6.69], [6.81, 7.96, 0.37], [2.91, 2.13, 8.37], [0.16, 2.48, 8.61], [2.66, 6.06, 2.08], [8.01, 5.39, 0.34], [9.05, 0.88, 0.37], [0.89, 0.32, 9.49], [10.37, 1.85, 3.18], [0.03, 6.92, 2.65], [5.5, 2.97, 5.78], [6.81, 10.36, 5.66], [2.81, 2.78, 6.02], [0.34, 5.65, 0.27], [0.62, 4.24, 3.03], [8.05, 1.64, 4.2], [1.35, 1.14, 1.31], [1.97, 8.93, 2.15], [4.94, 6.08, 6.76], [2.35, 0.37, 3.73], [6.4, 10.37, 10.26], [8.31, 7.93, 4.71]]}}, "density": {"method": "The volume that VASP's r²SCAN+rVV10 gave after the learned potential's quench.", "known_error": "It was 4% from the measured density (root mean square) in 45 oxide glasses and dense films.", "g_per_cm3": 6.63}, "thermal_conductivity": {"method": "Calculated by the harmonic theory of Allen and Feldman, in r²SCAN+rVV10 without spin, by our plane-wave PAW DFT code. That relaxed the cell's atoms again at its volume, to 0.003 eV/Å, and found its force constants by perturbation theory, at 500 eV and Γ. They were interpolated to 4×4×4 wavevectors, with the long-ranged forces of the Born charges. A mode's diffusivity sums its couplings to the others by the heat flux, and we gave that sum's delta function a Gaussian's standard deviation of 1.3 meV, which is four spacings of the lower half of the modes. The modes have Bose–Einstein statistics, and the structure is frozen at every temperature. Anharmonicity, the long free paths of sound waves, any electrons' heat and a film's interfaces are left out.", "known_error": "It usually reads low, and it failed its check on films. For about 55 bulk oxide glasses at room temperature, it gave a median 0.8 of the measured value, and 0.65 to 1.1 for eight in ten. About a quarter of those were measured as diffusivities, which we multiplied by our own heat capacities. For 19 oxide and nitride films the median was 0.8 too, but that range was 0.5 to 1.6, and it predicted the changes between one laboratory's films no better than assuming none. In–Zn and In–Ga–Zn oxides read 0.45 to 0.75, and no oxide of Hf or Zr could be checked. Other temperatures are nearly unchecked, and the cold values can be much lower still, as Si₃N₄'s was at 100 K.", "at_300_k_w_per_m_k": 0.913, "along_x_y_and_z_at_300_k_w_per_m_k": [0.925, 0.897, 0.917], "by_temperature_w_per_m_k": {"100 K": 0.372, "150 K": 0.56, "200 K": 0.712, "250 K": 0.827, "300 K": 0.913, "400 K": 1.02, "500 K": 1.09, "600 K": 1.13}}, "dielectric_response": {"method": "Perturbation theory in r²SCAN+rVV10 by our DFT code, on a shifted 2×2×2 mesh, with the ions' part from the harmonic modes at Γ. One soft mode can dominate that part in a cell.", "known_error": "These weren't themselves checked against measurements. In 356 oxide cells both constants were a median 2% above those of a method in VASP, whose static constant erred by about 25% against measured oxides. That one was 1.6 to 1.8 times too high for five of nine films with much La or Zr, and only 0.4 to 0.6 of the four highest measured constants, those of Nb₂O₅, SrTa₂O₆, LaLuO₃ and a bismuth borate.", "electronic_dielectric_constant": 3.63, "static_dielectric_constant": 14.2, "mean_born_charges_e": {"Al": 2.94, "Hf": 4.79, "O": -2.19}}, "run_times": ["r²SCAN+rVV10 relaxation, perturbation theory with a field and Allen–Feldman sums in our DFT code (101 atoms): 615 s on 16 vCPUs (AMD EPYC)."]}